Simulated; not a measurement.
{"formula": "AlV3O9", "space_group": "C2/c", "property": "point defect", "of": {"defect": "interstitial Al"}, "method": {"name": "r²SCAN supercell at one k-point, searched from several starting structures in PBEsol, corrected for its size, and set against HSE06's band edges", "program": "VASP 6.6.1, with our DFT code for the band edges and the permittivity, and pydefect 0.10.1 for the correction"}, "notes": ["Charges from +3 to +1 were calculated, in a supercell of 78 atoms whose images lie 9.8 Å apart. There, at one mean-value k-point, away from Γ, VASP relaxed nine defect structures with PBEsol, and then, with r²SCAN, the best at each charge that the defect held. A relaxation stops, often at its first step in the second functional, once it is predicted to gain under 4 meV more in the first or 8 meV in the second, and that gain is counted. One that runs out of steps may have up to 50 meV left. The size correction (after Kumagai and Oba) uses a static permittivity of 8.2 to 9.3 by axis.", "Each charge's spin was chosen at a k-point that splits degenerate levels, and in PBEsol unless another came close there, so a higher one may be the true one. Only its likeliest places were calculated, so a lower one may have been missed. Only the nearest neighbours are listed, so longer bonds may be left out.", "The remaining notes are on the crystal's structure and ground state.", "In our tests on thirteen oxides of pentavalent V, the gap in r²SCAN was from 13% narrower than the measured one to 30% wider, and more often wider."], "caution": "Some of these results are doubtful; see the notes after them.", "structure": {"cell": {"a": 13.834, "b": 6.854, "c": 9.838, "beta": 125.85}, "sites": [["Al", "4c", 0.25, 0.25, 0], ["V", "4e", 0, 0.4858, 0.25], ["V", "8f", 0.1248, 0.1031, 0.1823], ["O", "4a", 0, 0, 0], ["O", "8f", 0.0734, 0.3337, 0.1939], ["O", "8f", 0.1033, 0.3762, 0.9076], ["O", "8f", 0.1693, 0.0355, 0.8476], ["O", "8f", 0.2333, 0.1294, 0.1586]], "relaxed_in": "r²SCAN", "starting_structure": "a calculated one from the Alexandria database"}, "values": {"stable_charges": null, "transition_levels": null, "formation_energy_with_fermi_level_at_valence_band_top_eV": null, "formation_energy_with_fermi_level_in_mid_gap_eV": null}, "ground_state": {"method": "r²SCAN", "program": "our DFT code", "energy_above_hull_meV_per_atom": 7, "magnetic_order": "none"}, "notes_on_the_results": {"notes": ["The band edges are HSE06's, by our DFT code, 3.9 eV apart. Aligned by the mean electrostatic potential, HSE06's valence-band top lies 0.72 eV below r²SCAN's, and its conduction-band bottom 0.48 eV above r²SCAN's, whose gap is 2.70 eV with the supercell's settings. Unless it is said below, a deep level stays put while those edges move, so its depth changes by that edge's shift.", "The defect's levels aren't settled, since at a charge of +3 the whole cell rearranged. Started from the same rearrangement, the perfect supercell gains nothing that matters in PBEsol, so the rearrangement is the defect's own, and reaches too far for this cell.", "The study goes on without counting those runs of the defect, so none of the numbers below is settled. As the Fermi level rises through the gap, the defect's charge goes from +3 to +2, then +1, then 0. (+3/+2) lies 1.60 eV above the valence-band top and 2.29 eV below the conduction-band bottom. (+2/+1) lies 2.26 eV above the valence-band top and 1.63 eV below the conduction-band bottom. (+1/0) isn't settled: at a charge of 0, a further electron may well be held like the one before it, but this method can't show by how much. It isn't known whether the defect can turn negative.", "At a charge of +3, it has 5 O at 1.82 to 2.05 Å, and 2 O atoms have moved 0.6 to 0.7 Å towards it. At a charge of +2, with one unpaired electron and 83% of the atoms' spin on one V, it has 5 O at 1.81 to 2.09 Å, and 5 O atoms have moved 0.5 to 0.7 Å off their sites. At a charge of +1, with two unpaired electrons and 79% of the atoms' spin on two V, it has 5 O at 1.82 to 2.04 Å, and 4 O atoms have moved 0.6 to 0.7 Å towards it.", "Formation energy, not settled: 2.72 eV with the Fermi level in mid-gap (−2.77 eV at the valence-band top and 4.74 eV or less at the conduction-band bottom), under the conditions of growth that favour the defect most, with a chemical potential, counted from the element at 0 K, of −6.37 eV for Al, in equilibrium with solid AlVO₄ from the Materials Project, solid V₂O₅ from our own calculations and solid V₆O₁₃ from the Materials Project. Under the conditions that favour it least, it costs 0.46 eV more. Where the energy is below zero, the defect would form until it had moved the Fermi level. These energies put the crystal 7 meV per atom above its competing phases of other formulas, which is within the functional's error, so it is taken as level with them, which narrows the chemical potentials' range or fixes them.", "At a charge of +1 the defect can capture a hole from the valence-band top, which frees 2.26 eV. Its luminescence isn't settled, since its levels aren't, so these numbers are only for information. The atoms then move, by 1.8 amu^½ Å in mass-weighted distance, and give 0.74 eV to phonons, so the emission peaks at 1.52 eV. Of that relaxation, 0.31 eV is the correction for the cell's size, mostly for the ions' polarisation beyond it. The motion and its forces are only those within the cell. By the forces that set off that motion, the phonons' mean energy is 70 meV, and so the Huang–Rhys factor is 11. That makes the band 0.54 eV wide at half its height in the cold, and 0.57 eV at 300 K. The two states' parabolas cross 0.78 eV up, which is the classical barrier to capture without light. Any error in HSE06's gap passes into these energies.", "At a charge of +3 and +1 at least one starting structure didn't settle, or rearranged the whole cell, and is left out.", "These further numbers aren't settled. Another state at a charge of +3 isn't counted, since the whole cell rearranged. If it is counted, then by r²SCAN's own states, at +3, +2 and +1, (+3/+1) lies 1.51 eV below the conduction-band bottom. The formation energy in mid-gap is then 2.17 eV, under the conditions of growth that favour the defect most."], "on_the_method": {"known_error": "This sort of defect wasn't checked systematically, but donors' levels deeper than 0.1 eV were 0.4 eV from measured ones on average, and anion vacancies' 0.6 eV; formation energies were 0.5 eV off for Schottky and Frenkel pairs, nearly all in halides, and a like calculation of neutral oxygen vacancies was 0.8 eV off."}}, "run_times": {"this_property": ["Our DFT code, r²SCAN single point (26 atoms, 30 k-points): 6 s on 4 vCPUs (AMD EPYC 9R45).", "Our DFT code, HSE06 single point with band energies (26 atoms, 30 k-points, bands at 2 k-points): 2.6 min on 16 vCPUs (AMD EPYC).", "Our DFT code, r²SCAN single point with band energies (26 atoms, 60 k-points, bands at 4 k-points): 9 s on 16 vCPUs (AMD EPYC).", "Our DFT code, r²SCAN DFPT Γ-point phonons, permittivity and Born charges with their ground state (26 atoms, 45 k-points, further k-points of its own for the field's response): 61 s on 16 vCPUs (AMD EPYC).", "pydefect, finite-size charge corrections, 15 runs: 2 to 4 s each on 4 vCPUs, summing to 34 s.", "Its runs, timed or not, include those on the perfect crystal, and any on an element, but not those behind its hull of competing phases."]}}